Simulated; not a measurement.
{"formula": "TaCo3", "space_group": "R-3m", "property": "surface energy and work function", "of": {"face": "(0 1 -1 2)", "terminations": ["TaCo, with 2 Co at 0.27 Å beneath it as cut", "2 Co, with TaCo at 0.18 Å beneath it as cut"]}, "method": {"name": "r²SCAN on a slab", "program": "dft", "known_error": "In our r²SCAN tests on four faces of Fe and Ni, work functions were 0.25 to 1.0 eV too low, and Fe's mean surface energy matched measurement; other magnets' are untested."}, "notes": ["The slab was started in the crystal's magnetic order, and no other was tried at the face.", "The surface stress is rough: in our test on one face of a metal, it went from 0.8 to 1.9 N/m with the mesh and the thickness.", "The moments are sizes, for each element's outermost atoms, however deep those lie. Each is within a sphere whose radius is about 0.4 of its atom's shortest bond, so a change in that bond at the face changes the value by that alone.", "The cut breaks 28.2 Co–Co (2.43 to 2.70 Å) and 28.2 Ta–Co (2.55 to 2.62 Å) bonds per nm², for the two new faces together.", "The slab's two sides differ, so its energy and stress are their means, and any pair of numbers is in the order of the terminations.", "The slab is bare and stoichiometric. A learned potential (PET-OMat) chose its cut and starting positions, from which r²SCAN relaxed it, with its middle held. A reconstruction may have been missed, and no other thickness was tried.", "The values leave out spin–orbit coupling.", "The remaining notes are on the crystal's structure and ground state.", "r²SCAN puts the magnetic metals Cr, Fe and Co too low in energy beside many of their compounds, so one that has been made can seem unstable, most of all where that element is among its competing phases.", "r²SCAN can give a metal moments that are too large, or that the real one lacks, and can choose the wrong order."], "values": {"mean_surface_energy_J_per_m2": 2.66, "work_function_eV": [4.91, 4.88], "mean_tensile_surface_stress_averaged_over_directions_N_per_m": 2.8, "outer_atoms_move_out_from_slab_middle_A": [{"Co": -0.13, "Ta": -0.08}, {"Co": 0.0}], "moment_within_spheres_of_topmost_atoms_μB": [{"Co": 1.08}, {"Co": 1.83}], "their_moment_within_spheres_in_the_crystal_μB": [{"Co": 0.79}, {"Co": 0.79}]}, "structure": {"cell": {"a": 5.129, "c": 18.711}, "sites": [["Ta", "3a", 0, 0, 0], ["Ta", "6c", 0, 0, 0.218], ["Co", "9e", 0.5, 0, 0], ["Co", "18h", 0.1753, 0.8247, 0.1102]], "relaxed_in": "r²SCAN", "starting_structure": "a measured one from the Crystallography Open Database", "slab": {"atoms": 36, "thickness_A": 12.0, "surface_cell": {"a": 5.13, "b": 6.9, "gamma": 90.0}}}, "ground_state": {"method": "r²SCAN", "program": "dft", "energy_above_hull_meV_per_atom": 21, "magnetic_order": "ferromagnetic"}, "run_times": {"this_property": ["The learned potential PET-OMat, first guess at the structure, which DFT may not use (12 atoms): 12 s on 4 vCPUs (AMD EPYC).", "The learned potential PET-OMat, screening and relaxations of candidate slabs, 3 runs (at most 96 atoms): from 53 s (1 face) to 2.2 min (12 faces) on 16 vCPUs (AMD EPYC), summing to 4.0 min.", "r²SCAN relaxation in a fixed cell, 4 runs (spin-polarised, cell with vacuum): from 25 s (24 atoms, 64 k-points, 4 steps) to 5.5 min (72 atoms, 24 k-points, 6 steps) on 16 vCPUs, summing to 15 min.", "r²SCAN single point, 8 runs (spin-polarised): from 20 s (12 atoms, 11×11×11 k-mesh) to 4.3 min (72 atoms, 55 k-points, cell with vacuum) on 16 vCPUs (AMD EPYC), summing to 17 min.", "Together these used 9.6 vCPU-hours.", "These runs were for 4 cuts of its faces together."]}}